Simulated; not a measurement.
{"formula": "Li3Fe2(PO4)3", "space_group": "P2_1/c", "property": "band gap", "method": {"name": "HSE06, without phonons or spin–orbit coupling", "program": "dft", "known_error": "In our tests on 44 magnetic insulators of 3d metals, HSE06 missed the measured gap, mostly an edge of absorption, by 0.7 eV on average, and was usually too wide."}, "notes": ["Excitations within a partly filled d shell can absorb light far below this gap.", "Coordinates of k are in the reciprocal axes of the conventional cell.", "The remaining notes are on the crystal's structure and ground state.", "r²SCAN+U can choose the wrong magnetic order, or give one to a crystal that really has none."], "values": {"band_gap_eV": 3.97, "gap_type": "direct", "valence_top_at": "Γ", "conduction_bottom_at": "Γ", "least_direct_gap_eV": 3.97, "sizes_of_the_largest_moments_within_atomic_spheres_μB": {"Fe": 4.03}}, "structure": {"cell": {"a": 8.64, "b": 8.656, "c": 14.846, "beta": 125.39}, "sites": [["Li", "4e", 0.0372, 0.2297, 0.3183], ["Li", "4e", 0.345, 0.5636, 0.2875], ["Li", "4e", 0.384, 0.2314, 0.1854], ["Fe", "4e", 0.1338, 0.5438, 0.3895], ["Fe", "4e", 0.3656, 0.5407, 0.1059], ["P", "4e", 0.0402, 0.0994, 0.6473], ["P", "4e", 0.2528, 0.6099, 0.6482], ["P", "4e", 0.4571, 0.2442, 0.0036], ["O", "4e", 0.0105, 0.2416, 0.1801], ["O", "4e", 0.0648, 0.5257, 0.2292], ["O", "4e", 0.0938, 0.597, 0.6647], ["O", "4e", 0.1226, 0.5549, 0.9688], ["O", "4e", 0.1766, 0.5877, 0.5275], ["O", "4e", 0.2328, 0.0978, 0.6622], ["O", "4e", 0.267, 0.1611, 0.9239], ["O", "4e", 0.3414, 0.726, 0.1865], ["O", "4e", 0.3807, 0.6298, 0.4239], ["O", "4e", 0.4083, 0.0134, 0.2174], ["O", "4e", 0.4373, 0.1633, 0.5853], ["O", "4e", 0.4927, 0.1535, 0.4339]], "relaxed_in": "r²SCAN+U (U = 2.5 eV on Fe)", "starting_structure": "a calculated one from the Materials Project"}, "ground_state": {"method": "r²SCAN+U", "program": "dft", "energy_above_hull_meV_per_atom": 0, "band_gap_eV": 2.8, "magnetic_order": "antiferromagnetic"}, "notes_on_the_results": {"notes": ["The conduction bands are as low at the zone-boundary point k = (0.5, 0, −0.5), to within 0.01 eV."]}, "run_times": {"this_property": ["HSE06 single point with band energies (80 atoms, 4 k-points, bands at 5 k-points, spin-polarised): 56 s on 32 vCPUs (AMD EPYC)."]}}